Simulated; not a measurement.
{"formula": "Ge3N4", "space_group": "P6_3/m", "property": "point defect", "of": {"defect": "As on Ge's site"}, "method": {"name": "r²SCAN supercell at one k-point, searched from several starting structures in PBEsol, corrected for its size, and set against HSE06's band edges", "program": "VASP 6.6.1, with our DFT code for the band edges and the permittivity, and pydefect 0.10.1 for the correction", "known_error": "Twenty donors' levels were 0.15 eV from measured ones on average, but the seven deeper than 0.1 eV were 0.4 off and the worst 1.4; formation energies were 0.5 eV off for Schottky and Frenkel pairs, nearly all in halides, and a like calculation of neutral oxygen vacancies was 0.8 eV off."}, "notes": ["Charges from +1 to −1 were calculated, in a supercell of 84 atoms whose images lie 10.1 Å apart. There, at one mean-value k-point, away from Γ, VASP relaxed ten defect structures with PBEsol, and then, with r²SCAN, the best at each charge that the defect held. A relaxation stops, often at its first step in the second functional, once it is predicted to gain under 4 meV more in the first or 8 meV in the second, and that gain is counted. One that runs out of steps may have up to 50 meV left. The size correction (after Kumagai and Oba) uses a static permittivity of 9.2 to 9.4 by axis.", "The remaining notes are on the crystal's structure and ground state.", "The gap in r²SCAN is typically 20 to 30% too narrow, by our tests."], "caution": "Some of these results are doubtful; see the notes after them.", "structure": {"cell": {"a": 8.044, "c": 3.08}, "sites": [["Ge", "6h", 0.1714, 0.4063, 0.25], ["N", "2c", "1/3", "2/3", 0.25], ["N", "6h", 0.3306, 0.3028, 0.25]], "relaxed_in": "r²SCAN", "starting_structure": "a calculated one from the Materials Project"}, "values": {"host_band_gap_eV": 3.7, "stable_charges": null, "transition_levels": [{"charges": "+1/0", "above_valence_band_eV": null, "below_conduction_band_eV": null}, {"charges": "0/-1", "above_valence_band_eV": null, "below_conduction_band_eV": null}], "formation_energy_with_fermi_level_at_valence_band_top_eV": {"+1": 0.0, "0": null, "-1": 6.37}, "formation_energy_with_fermi_level_in_mid_gap_eV": 1.85, "growth_for_these_energies": {"chemical_potentials_from_elements_at_0_K_eV": {"As": -0.12, "Ge": 0.0}, "in_equilibrium_with": ["elemental Ge", "solid GeAs from the Materials Project"]}, "unpaired_electrons": {"+1": 0, "0": 1, "-1": 0}}, "ground_state": {"method": "r²SCAN", "program": "our DFT code", "energy_above_hull_meV_per_atom": 0, "magnetic_order": "none"}, "notes_on_the_results": {"notes": ["Aligned by the mean electrostatic potential, HSE06's valence-band top lies 0.63 eV below r²SCAN's, and its conduction-band bottom 0.33 eV above r²SCAN's, whose gap is 2.74 eV with the supercell's settings. Unless it is said below, a deep level stays put while those edges move, so its depth changes by that edge's shift.", "The charges' crossing (+1/−1) lies 3.19 eV above the valence-band top.", "At a charge of +1, it has 4 N at 1.79 Å, where Ge had 4 N at 1.84 Å. At a charge of −1, it has 3 N at 1.87 to 1.89 Å, where Ge had 4 N at 1.84 Å (of which 1 N is now 2.51 Å away), and one N atom has moved 1.0 Å away from the defect's site. At a charge of 0 the defect has the localised electron. 28% of its orbital is on one As, with 45% in all on three N nearby. The As's 4 bonds to N, of 1.79 Å, lengthen by between 0.07 and 0.16 Å. The As moves 0.20 Å relative to those neighbours.", "By these energies the crystal can't form from N₂ at 1000 K and 1 bar (−1.03 eV for N), so the growth that needs the least of that gas is taken, whether or not it is the best.", "The following capture's numbers are only for information, and aren't settled, since the energy of one of its two charges isn't. At a charge of 0 the defect can capture a hole from the valence-band top, which frees 3.16 eV. The atoms then move, by 3.0 amu^½ Å in mass-weighted distance, and give 1.38 eV to phonons, so the emission peaks at 1.78 eV. Of that relaxation, 0.19 eV is the correction for the cell's size, mostly for the ions' polarisation beyond it. The motion and its forces are only those within the cell. By the forces that set off that motion, the phonons' mean energy is 68 meV, and so the Huang–Rhys factor is 20. That makes the band 0.72 eV wide at half its height in the cold, and 0.78 eV at 300 K. The two states' parabolas cross 0.57 eV up, which is the classical barrier to capture without light. Any error in HSE06's gap passes into these energies.", "At a charge of 0 the electron is loosely trapped. In our tests such ones came out up to 1.1 eV deeper than in HSE06, so that charge's energy and levels aren't settled.", "These numbers aren't settled, and are only for information. The charges that came out stable are +1, 0 and −1. With the Fermi level at the valence-band top, the formation energy came out at 3.17 eV at a charge of 0. A localised carrier's energy is from an orbital of the distorted cell without it, and moves with its band edge from r²SCAN to HSE06. Counted from the valence-band top, the runs put the level (+1/0) at 3.16 eV and the level (0/−1) at 3.21 eV.", "Only the nearest neighbours are listed, so longer bonds may be left out. HSE06 often makes so wide a gap too narrow, by a few tenths of an eV or, in the widest, by over 2 eV, so levels may lie further from one edge or both than is given, and one just inside the true gap may be missed. The edges' error also passes into the formation energies of charged states, and of those with a shallow or localised carrier."]}, "run_times": {"this_property": ["Our DFT code, r²SCAN single point (14 atoms, 72 k-points): 7 s on 4 vCPUs (AMD EPYC).", "Our DFT code, HSE06 single point (14 atoms, 72 k-points): 19 s on 16 vCPUs (AMD EPYC).", "Our DFT code, r²SCAN single point with band energies (14 atoms, 160 k-points, bands at 4 k-points): 11 s on 4 vCPUs (AMD EPYC).", "Our DFT code, r²SCAN DFPT Γ-point phonons, permittivity and Born charges with their ground state (14 atoms, 144 k-points, further k-points of its own for the field's response): 40 s on 16 vCPUs (AMD EPYC).", "pydefect, finite-size charge corrections, 17 runs: 2 to 4 s each on 4 vCPUs (AMD EPYC), summing to 47 s.", "Its runs, timed or not, include those on the perfect crystal, and any on an element, but not those behind its hull of competing phases."]}}